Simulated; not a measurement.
{"formula": "Li3Mg2NpO6", "space_group": "C2/m", "property": "band gap", "method": {"name": "HSE06, without phonons or spin–orbit coupling", "program": "dft", "known_error": "We have no test on such magnets, and in our tests on four magnetic dioxides of actinides HSE06 missed the measured gap by 0.3 eV on average."}, "notes": ["Spin–orbit coupling, which is left out, splits a partly filled f shell, and may change this gap markedly.", "The remaining notes are on the crystal's structure and ground state.", "A partly filled 5f shell has several states in r²SCAN, and a calculation can end in one that is up to 0.1 eV per atom above the lowest, with another gap and another ranking of the magnetic orders.", "The ground state's moments on neptunium are the spins alone, without the orbital moments that spin–orbit coupling brings. The real moments on neptunium, and their order, may be quite different, or they may vanish.", "r²SCAN puts the filled 5f levels of neptunium too high and the empty ones too low, so the real gap may be much wider than r²SCAN's, as it was by 1.5 to 2 eV in our tests of three dioxides.", "r²SCAN can choose the wrong magnetic order, or give one to a crystal that really has none."], "caution": "The crystal's structure or ground state is in some doubt; see the notes after the results.", "structure": {"cell": {"a": 5.293, "b": 9.464, "c": 5.139, "beta": 106.81}, "sites": [["Li", "2a", 0, 0, 0], ["Li", "4g", 0, 0.3008, 0], ["Mg", "4h", 0, 0.1699, 0.5], ["Np", "2d", 0, 0.5, 0.5], ["O", "4i", 0.2304, 0, 0.7206], ["O", "8j", 0.2415, 0.3308, 0.7365]], "relaxed_in": "r²SCAN", "starting_structure": "a calculated one from the Alexandria database"}, "values": {"band_gap_eV": 3.17, "gap_type": "direct", "valence_top_at": "Γ", "conduction_bottom_at": "Γ", "least_direct_gap_eV": 3.17, "band_gap_with_spin_orbit_eV": null}, "ground_state": {"method": "r²SCAN", "program": "dft", "energy_above_hull_meV_per_atom": 67, "band_gap_eV": 1.11, "band_gap_with_spin_orbit_eV": 1.06, "magnetic_order": "ferromagnetic", "kind_of_order_is_decided_in_this_method": false}, "notes_on_the_results": {"notes": ["Both edges belong to the majority spin.", "HSE06 with spin–orbit coupling isn't set up here for magnets. The change that the coupling makes in r²SCAN would leave a gap of 3.12 eV, but what it does to this partly filled shell there needn't hold in HSE06.", "The remaining notes are on the crystal's structure and ground state.", "The magnetic order is undecided, since the lowest states are too close to rank with confidence.", "The gap depends on the order: in r²SCAN and on the same k-points, another state, with opposed spins and no net moment, has a gap that is 0.06 eV wider."]}, "run_times": {"this_property": ["HSE06 single point with band energies, 2 runs (12 atoms, 4×4×4 k-mesh, bands at 4 k-points, spin-polarised): 2.4 to 2.8 min each on 16 vCPUs (Intel Xeon).", "PBEsol+U single point, 2 runs (12 atoms, 3×3×3 k-mesh, spin-polarised): 7 to 11 s each on 4 vCPUs (Intel Xeon).", "PBEsol+U search for the lowest filling of the orbitals (12 atoms, 3×3×3 k-mesh, spin-polarised, light settings): 26 s on 4 vCPUs (Intel Xeon).", "Together these used 85 vCPU-minutes."]}}